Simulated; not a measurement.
{"formula": "LaIO5", "space_group": "C2/c", "property": "effective masses", "method": {"name": "r²SCAN without spin–orbit coupling or phonons, as the bare bands' conductivity masses, averaged over each edge's carriers at 300 K", "program": "The DFT code and BoltzTraP2 26.3.1", "known_error": "We have no test on bands as narrow as its holes', whose masses depend strongly on the functional, and whose real carriers often hop as small polarons, while in our tests the electrons' masses of 12 semiconductors were 8% off HSE06's."}, "notes": ["A carrier's mass is the harmonic mean over directions.", "The distance to the next band is the least at one k-point, among the states within 0.1 eV of the edge.", "Spin–orbit coupling on its heavy atoms can change the masses markedly.", "Coordinates of k are in the reciprocal axes of the conventional cell.", "The remaining notes are on the crystal's structure and ground state.", "The gap in r²SCAN is typically 20 to 30% too narrow, by our tests."], "values": {"electron_mass_mₑ": 0.57, "electron_masses_by_direction_mₑ": {"normal to the bc plane": 0.39, "along b": 0.62, "along c": 0.95}, "electron_density_of_states_mass_mₑ": 0.59, "effective_density_of_conduction_states_at_300_K_per_cm3": 1.1e+19, "conduction_bottom_at": "zone-boundary point k = (1, 0, 0)", "distance_to_the_next_conduction_band_eV": 1.76, "hole_mass_mₑ": 3.6, "hole_masses_by_direction_mₑ": {"at 2° from the normal to the bc plane": 2.4, "along b": 3.2, "at 2° from c": 9.1}, "hole_density_of_states_mass_mₑ": 3.7, "effective_density_of_valence_states_at_300_K_per_cm3": 1.8e+20, "valence_top_at": "Γ", "distance_to_the_next_valence_band_eV": 0.04}, "structure": {"cell": {"a": 9.156, "b": 6.68, "c": 7.737, "beta": 115.15}, "sites": [["La", "4e", 0, 0.4611, 0.25], ["I", "4a", 0, 0, 0], ["O", "4e", 0, 0.0741, 0.25], ["O", "8f", 0.0092, 0.2766, 0.9715], ["O", "8f", 0.2185, 0.013, 0.6119]], "relaxed_in": "r²SCAN", "starting_structure": "a calculated one from the Open Quantum Materials Database"}, "ground_state": {"method": "r²SCAN", "program": "dft", "energy_above_hull_meV_per_atom": 61, "magnetic_order": "none"}, "run_times": {"this_property": ["r²SCAN single point with band energies, 5 runs (14 atoms, 48 k-points): from 9 s (bands at 302 k-points) to 14 s (bands at 233 k-points) on 16 vCPUs, summing to 59 s.", "r²SCAN single point with band energies (14 atoms, 48 k-points, bands at 14 k-points): 13 s on 4 vCPUs (Intel Xeon).", "BoltzTraP2, band interpolation and Boltzmann transport (14 atoms, 4 bands, 581 irreducible k-points): 25 s on 4 vCPUs (AMD EPYC).", "Together these used 18 vCPU-minutes."]}}